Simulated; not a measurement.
{"formula": "MnTa2F12", "space_group": "P-1", "property": "band gap", "method": {"name": "HSE06, without phonons or spin–orbit coupling, but for the values that name the coupling", "program": "dft", "known_error": "In our tests on 44 magnetic insulators of 3d metals, HSE06 missed the measured gap, mostly an edge of absorption, by 0.7 eV on average, and was usually too wide."}, "notes": ["The least direct gap is taken within one spin.", "Excitations within a partly filled d shell can absorb light far below this gap.", "That is with the moments along c, and is only an estimate, since a magnet's band edges may be other states in the two methods.", "Coordinates of k are in the reciprocal axes of the conventional cell.", "The remaining notes are on the crystal's structure and ground state.", "r²SCAN+U+rVV10 can choose the wrong magnetic order, or give one to a crystal that really has none."], "caution": "The crystal's structure or ground state is in some doubt; see the notes after the results.", "values": {"band_gap_eV": 5.48, "gap_type": "between opposite spins", "valence_top_at": "zone-boundary point k = (0.5, 0.5, 0)", "conduction_bottom_at": "zone-boundary point k = (0.5, 0, 0)", "least_direct_gap_eV": 5.53, "least_direct_gap_at": "zone-boundary point k = (0.5, 0.5, 0.5)", "band_gap_with_spin_orbit_eV": 5.37, "sizes_of_the_largest_moments_within_atomic_spheres_μB": {"Mn": 4.28}}, "structure": {"cell": {"a": 4.993, "b": 5.465, "c": 8.732, "alpha": 74.54, "beta": 90.04, "gamma": 63.54}, "sites": [["Mn", "1a", 0, 0, 0], ["Ta", "2i", 0.2586, 0.5183, 0.7255], ["F", "2i", 0.0293, 0.2617, 0.4534], ["F", "2i", 0.0031, 0.7339, 0.8635], ["F", "2i", 0.0648, 0.2718, 0.7965], ["F", "2i", 0.466, 0.7351, 0.0704], ["F", "2i", 0.4478, 0.7472, 0.7086], ["F", "2i", 0.4662, 0.7323, 0.3723]], "relaxed_in": "r²SCAN+U+rVV10 (U = 1.7 eV on Mn)", "starting_structure": "a guess, made by putting other elements into another crystal's structure, and relaxing or resizing it with learned potentials"}, "ground_state": {"method": "r²SCAN+U+rVV10", "program": "dft", "energy_above_hull_meV_per_atom": 0, "band_gap_eV": 4.26, "band_gap_with_spin_orbit_eV": 4.15, "magnetic_order": "ferromagnetic", "kind_of_order_is_decided_in_this_method": false}, "notes_on_the_results": {"notes": ["The valence top is in the majority spin, and the conduction bottom in the other.", "The gap with spin–orbit coupling is HSE06's, less the 0.11 eV that the coupling takes from the gap in r²SCAN+U+rVV10 on this structure.", "The remaining notes are on the crystal's structure and ground state.", "The magnetic order is undecided, since the lowest states are too close to rank with confidence."]}, "run_times": {"this_property": ["HSE06 single point with band energies (15 atoms, 32 k-points, bands at 4 k-points, spin-polarised): 26 s on 16 vCPUs (AMD EPYC)."]}}